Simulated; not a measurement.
{"formula": "Ir2CrAl", "space_group": "I4/mmm", "property": "orbital make-up of the electronic states", "method": {"name": "r²SCAN, with Löwdin's projections of the states", "program": "our DFT code", "known_error": "In our tests on 61 crystals, our DFT code and VASP agreed within 0.05 eV on a centre and 1 point on a share nine times in ten, but another choice of orbitals often changes a share by 10 to 60% of itself, and typically moves a centre by 0.1 eV, or by 0.3 for an early metal's d and 0.7 for a metal's p."}, "notes": ["Our DFT code projects the states on free atoms' orbitals, made orthogonal by Löwdin's method, and our own script averages over energy, so counts and shares are approximate.", "A shell's centre is the mean energy of the middle 80% of its filled states, over all its element's atoms, and its marks are the means around their 10% and 90% points. Its count includes its share of the bonds, so a formally empty shell has one too.", "Energies are from the Fermi level, and states are counted down to −12 eV, or −17 for Cr 3d and Al 3p. A shell may have gaps between its marks, so its centre is a mean and needn't be a level. Weight in a distant band can pull a mark far out, and the centre too.", "Densities of states are of both spins, and are converged to about 5%, except beside narrow peaks and in dips. Those at the Fermi level are averaged over about 0.1 eV, so beside a steep edge they take in its tail.", "The rest of the states lies in shells that aren't named, such as most elements' outer s, or in no orbital, as between the atoms. Most metals' empty p shells aren't projected on, so their neighbours' counts and shares take in part of that weight.", "These states are calculated without spin–orbit coupling, which would split Ir 5d.", "The remaining notes are on the crystal's structure and ground state.", "r²SCAN puts the magnetic metals Cr, Fe and Co too low in energy beside many of their compounds, so one that has been made can seem unstable, most of all where that element is among its competing phases.", "r²SCAN can give a metal moments that are too large, or that the real one lacks, and can choose the wrong order."], "values": {"filled_shells": {"Ir 5d": {"electrons_per_atom": 8.1, "centre_eV": -3.39, "lower_mark_eV": -5.7, "upper_mark_eV": -1.2}, "Cr 3d": {"electrons_per_atom": 4.9, "centre_eV": -2.42, "lower_mark_eV": -5.4, "upper_mark_eV": -0.7}, "Al 3p": {"electrons_per_atom": 2.3, "centre_eV": -4.46, "lower_mark_eV": -7.4, "upper_mark_eV": -1.2}}, "states_at_the_fermi_level_per_eV_per_atom": 0.4, "mean_states_per_eV_per_atom_in_ranges_from_the_fermi_level": {"−1.5 to 0 eV": 0.77, "−0.3 to 0 eV": 0.33, "0 to 0.3 eV": 0.37, "0 to 1.5 eV": 0.49}, "shares_at_the_fermi_level_percent": {"Ir 5d": 49, "Cr 3d": 39, "Al 3p": 6, "the rest": 6}, "states_at_the_fermi_level_per_eV_per_atom_of_its_element": {"Ir 5d": 0.39, "Cr 3d": 0.63, "Al 3p": 0.1}}, "structure": {"cell": {"a": 4.05, "c": 6.653}, "sites": [["Ir", "4d", 0, 0.5, 0.25], ["Cr", "2a", 0, 0, 0], ["Al", "2b", 0, 0, 0.5]], "relaxed_in": "r²SCAN", "starting_structure": "a calculated one from the Alexandria database"}, "ground_state": {"method": "r²SCAN", "program": "our DFT code", "energy_above_hull_meV_per_atom": 23, "magnetic_order": "antiferromagnetic"}, "notes_on_the_results": {"notes": ["Within 1.5 eV of the Fermi level the density of states, per eV and atom and averaged over about 0.1 eV, is highest (1.52) at −0.85 eV. Within 1.5 eV of the Fermi level it is lowest (0.31) at −0.20 eV."]}, "run_times": {"this_property": ["Our DFT code, r²SCAN single point with density of states (8 atoms, 10×10×10 k-mesh, 19×19×19 k-mesh for the density of states, spin-polarised): 88 s on 16 vCPUs (AMD EPYC)."]}}